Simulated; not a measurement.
{"formula": "Na2Ni(SO4)2·4H2O", "space_group": "P2_1/c", "property": "magnetic ordering temperature, exchange couplings and magnons", "method": {"name": "r²SCAN+U (U = 2.4 eV on Ni) fit to collinear orders' energies, with a classical Monte Carlo", "program": "The DFT code and UppASD 6.0.2", "known_error": "On oxides and fluorides with a U it was mostly too low, and came within a quarter of the measured ordering temperature for 7 of 9 in our first test but only 1 of 11 in a second, where it gave 0.1 to 2 times the measured one, and it was far too high for a ferromagnetic iodide."}, "notes": ["These values belong to the calculated collinear order, which may well not be the real one, and another order would have others.", "The couplings are from the energies of collinear orders, with the relaxed crystal held. 13 runs were made, in cells of up to 100 atoms. The k-meshes have 12 to 24 points.", "The model leaves out anisotropy, which can hold a collinear order against a small gain.", "The Curie–Weiss temperature is much rougher than an ordering temperature, and can have the wrong sign where couplings compete.", "A coupling's neighbours are the number of such pairs that an atom of its first site has, on average.", "With the same couplings, quantum spins S would have mean-field and Curie–Weiss temperatures (S + 1)/S times as large as these classical ones.", "With a U the couplings and magnons may still be too strong. Classical spins order too low, which can hide that in the temperature.", "The remaining notes are on the crystal's structure and ground state.", "In our tests on oxides of divalent Mn or Ni, the gap in r²SCAN with a U was mostly too narrow, by up to 1.8 eV.", "r²SCAN+U can choose the wrong magnetic order, or give one to a crystal that really has none."], "caution": "Some of these results are doubtful; see the notes after them.", "values": {"curie_temperature_K": null, "mean_field_temperature_K": null, "curie_weiss_temperature_K": -0.25, "model_keeps_the_order": false, "magnon_bandwidth_meV": null, "mean_spins_with_what_they_induce_μB": {"Ni": 2.0}, "chief_couplings": [{"pair": "Ni–Ni", "distance_Å": 5.47, "neighbours": 2, "J_meV": 0.0}, {"pair": "Ni–Ni", "distance_Å": 6.85, "neighbours": 4, "J_meV": -0.02}, {"pair": "Ni–Ni", "distance_Å": 8.16, "neighbours": 6, "J_meV": 0.0}]}, "structure": {"cell": {"a": 5.468, "b": 8.162, "c": 11.006, "beta": 99.78}, "sites": [["Na", "4e", 0.1215, 0.0726, 0.3637], ["Ni", "2a", 0, 0, 0], ["H", "4e", 0.2361, 0.7249, 0.0122], ["H", "4e", 0.2208, 0.6364, 0.3432], ["H", "4e", 0.2308, 0.0551, 0.8202], ["H", "4e", 0.3233, 0.6925, 0.637], ["S", "4e", 0.3771, 0.2146, 0.6365], ["O", "4e", 0.1211, 0.5354, 0.336], ["O", "4e", 0.1736, 0.7126, 0.5764], ["O", "4e", 0.2113, 0.0846, 0.5796], ["O", "4e", 0.3207, 0.1272, 0.0718], ["O", "4e", 0.3571, 0.2314, 0.7696], ["O", "4e", 0.3589, 0.6737, 0.87]], "relaxed_in": "r²SCAN+U (U = 2.4 eV on Ni)", "starting_structure": "a measured one from the Crystallography Open Database"}, "ground_state": {"method": "r²SCAN+U", "program": "dft", "energy_above_hull_meV_per_atom": 0, "magnetic_order": "ferromagnetic", "kind_of_order_is_decided_in_this_method": false}, "notes_on_the_results": {"notes": ["They are fitted to E = −Σ J e·e over pairs of unit vectors, so a positive J favours parallel spins. There are 4 couplings, out to 8.2 Å, which take in those of longer bonds. The fit misses the energies by 0.00 meV per spin, where those energies span 0.07 meV per spin. One of the orders lies 0.07 meV per spin below the calculated order.", "All of one atom's couplings add up to: Ni −0.06 meV.", "Cooled in UppASD, the model ends in another collinear order, 0.07 meV per spin below this order. In that state the Ni–Ni pairs at 5.47 Å that are parallel in this order have a mean cosine of −1.00, and the Ni–Ni pairs at 6.85 Å that are parallel in this order have a mean cosine of −1.00.", "In a classical Monte Carlo (UppASD) the cooled state orders at 0.17 K, against 0.29 K in mean field. Since that state isn't the collinear order that was calculated, neither of its temperatures is given as a value.", "The remaining notes are on the crystal's structure and ground state.", "The magnetic order is undecided, since the lowest states are too close to rank with confidence."]}, "run_times": {"this_property": ["r²SCAN+U single point, 13 runs (spin-polarised): from 16 s (50 atoms, 24 k-points) to 32 s (100 atoms, 15 k-points) on 16 vCPUs (AMD EPYC), summing to 5.0 min.", "UppASD, classical Heisenberg Monte Carlo temperature scan with the model's ground state (2 spins and 12 couplings per cell, supercells of some thousands of spins): 28 s on 16 vCPUs (Intel Xeon).", "Together these used 87 vCPU-minutes."]}}